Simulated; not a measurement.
{"formula": "Mn3O4", "space_group": "I4_1/amd", "property": "relaxed structure and ground state", "method": {"name": "PBE", "program": "VASP 6.6.1", "in_general": "The crystal is relaxed with density functional theory in VASP, a plane-wave PAW code, using PBE, a GGA functional, with spin. DFT starts from a learned potential's guess (PET-MAD or PET-OMat) where that lies near the starting structure, and from the starting structure too where the guess goes far. A few collinear magnetic orders are tried wherever a moment survives, and the relaxation keeps the starting symmetry unless such an order lowers it. All this is at 0 K, for perfectly ordered crystals, without zero-point energy, spin–orbit coupling, a Hubbard U or long-range dispersion forces. VASP gives the energies, forces and stresses, and our own optimiser moves the atoms and the cell, with the stress corrected for the finite cutoff."}, "structure": {"origin_choice": 2, "cell": {"a": 5.756, "c": 9.574}, "sites": [["Mn", "4a", 0, 0.75, 0.125], ["Mn", "8d", 0, 0, 0.5], ["O", "16h", 0, 0.0259, 0.2547]], "relaxed_in": "PBE", "starting_structure": "a measured one from the Crystallography Open Database", "before_relaxation": {"space_group": "I4_1/amd", "origin_choice": 2, "cell": {"a": 5.769, "c": 9.46}, "sites": [["Mn", "4a", 0, 0.75, 0.125], ["Mn", "8d", 0, 0, 0.5], ["O", "16h", 0, 0.0277, 0.2592]]}}, "values": {"volume_Å3_per_atom": 11.33, "density_g_per_cm3": 4.79, "formation_energy_eV_per_atom": -1.608, "band_gap_eV": 0.88, "least_direct_gap_eV": 0.9, "magnetic_order": "antiferromagnetic", "net_spin_moment_μB_per_formula_unit": 0.0, "largest_atomic_spin_moment_μB": 3.75}, "measured": ["Measured at 295 K: a = 5.769 Å and c = 9.460 Å (Baron et al., American Mineralogist 83, 786, 1998; COD 9001963). The relaxed volume is 0.8% larger. In the measured cell, the relaxed fractional coordinates put every atom within 0.05 Å of its measured place."], "notes_on_the_results": {"notes": ["Relaxed Mn₃O₄: space group I4_1/amd, 14 atoms in the primitive cell, 11.33 Å³ per atom, 4.79 g/cm³", "Neighbours: Mn1 has 4 O at 2.02 Å [MnO₄ tetrahedron, angles 104 to 112°]. Mn2 has 6 O (4 at 1.93 and 2 at 2.35 Å) [MnO₆ octahedron, uneven bonds, angles 84 to 96°]. O has 4 Mn (2 at 1.93, 1 at 2.02 and 1 at 2.35 Å). The shortest Mn–Mn distance is 2.88 Å.", "Formation energy: −1.608 eV per atom, from α-Mn (space group I-43m, taken as ferrimagnetic, unlike the real metal) and O₂ molecules.", "Magnetism: antiferromagnetic, with no net moment. Spins are opposed in all of the Mn2–Mn2 pairs at 2.88 Å and in half at 3.14 Å. The spins form (110) layers 1.0 Å apart, two up and two down. The moments within atomic spheres, whose radii are about 0.4 of each atom's shortest bond and so grow with it, are Mn1 ±3.75, Mn2 ±3.08, O ±0.04 μB.", "This is the lowest state found from 16 collinear starts. On the structure relaxed from parallel spins, rougher runs with fewer k-points give the states these energies in meV per Mn, by the share of pairs that are opposed: this order (all of Mn2–Mn2 at 2.91 Å, half of Mn1–Mn2 at 3.47 Å and all of Mn1–Mn1 at 3.78 Å), −136; 3/4 of Mn2–Mn2 at 2.91 Å, 5/8 of Mn1–Mn2 at 3.47 Å and 1/4 of Mn1–Mn1 at 3.78 Å, −134; half of Mn2–Mn2 at 2.91 Å, 3/4 of Mn1–Mn2 at 3.47 Å and none of Mn1–Mn1 at 3.78 Å, −132; parallel, 0. With each relaxed and with the full k-points, this state lies 149 meV per Mn below parallel spins. The list leaves out further states, from −131 up. In the list, the state at 0 is a metal.", "This order strains the crystal by up to 0.7% and shifts atoms by up to 0.04 Å, which is averaged out in the structure above. Before that averaging, Mn2 has 6 O (4 at 1.91 to 1.95 and 2 at 2.34 to 2.37 Å).", "Band gap (PBE): 0.88 eV, indirect, from a point near k = (0.31, 0.31, 0) to a point near k = (0.5, 0.5, 0.33). The least direct gap is 0.90 eV, at a point near k = (0.5, 0.5, 0.33). Here k is in the reciprocal axes of the conventional cell."]}, "run_times": {"this_calculation": ["VASP, PBE single point, 17 runs (14 atoms, spin-polarised): from 59 s (32 k-points, light settings) to 3.7 min (128 k-points) on 16 vCPUs, summing to 35 min.", "VASP, PBE single point, 7 runs (28 atoms, 64 k-points, spin-polarised): from 3.5 min (light settings) to 10 min on 32 vCPUs (AMD EPYC), summing to 47 min.", "The learned potential PET-OMat, finite-difference Hessian to precondition DFT's relaxation, 5 runs: from 8 s (14 atoms) to 17 s (28 atoms) on 4 vCPUs (AMD EPYC), summing to 56 s.", "VASP, PBE relaxation, 4 runs (14 atoms, spin-polarised): from 4.3 min (75 k-points, 3 steps) to 5.3 min (75 k-points, 4 steps) on 16 vCPUs (AMD EPYC), summing to 19 min.", "VASP, PBE relaxation (28 atoms, 32 k-points, spin-polarised, 4 steps): 20 min on 32 vCPUs (AMD EPYC).", "VASP, PBE single point with band energies (14 atoms, 128 k-points, bands at 293 k-points, spin-polarised): 14 min on 16 vCPUs (AMD EPYC).", "Together these used 54 vCPU-hours."]}}